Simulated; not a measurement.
{"formula": "MgZn3Se4", "space_group": "P-43m", "property": "point defect", "of": {"defect": "Al on Mg's site"}, "method": {"name": "r²SCAN supercell at one k-point, searched from several starting structures in PBEsol, corrected for its size, and set against HSE06's band edges, with the energies of the states that are stable or nearly so from a larger supercell of 96 atoms", "program": "VASP 6.6.1, with our DFT code for the band edges and the permittivity, and pydefect 0.10.1 for the correction", "known_error": "Twenty donors' levels were 0.15 eV from measured ones on average, but the seven deeper than 0.1 eV were 0.4 off and the worst 1.4; formation energies were 0.5 eV off for Schottky and Frenkel pairs, nearly all in halides, and a like calculation of neutral oxygen vacancies was 0.8 eV off; those tests had no larger supercell."}, "notes": ["Charges from +1 to −1 were calculated, in a supercell of 48 atoms whose images lie 9.9 Å apart. There, at one mean-value k-point, away from Γ, VASP relaxed nine defect structures with PBEsol, and then, with r²SCAN, the best at each charge that the defect held. A relaxation stops, often at its first step in the second functional, once it is predicted to gain under 4 meV more in the first or 8 meV in the second, and that gain is counted. One that runs out of steps may have up to 50 meV left. The size correction (after Kumagai and Oba) uses a static permittivity of 8.8.", "The remaining notes are on the crystal's structure and ground state.", "The gap in r²SCAN is typically 20 to 30% too narrow, by our tests."], "caution": "Some of these results are doubtful; see the notes after them.", "structure": {"cell": {"a": 5.738}, "sites": [["Mg", "1a", 0, 0, 0], ["Zn", "3c", 0, 0.5, 0.5], ["Se", "4e", 0.2562, 0.2562, 0.2562]], "relaxed_in": "r²SCAN", "starting_structure": "an ordered model of a disordered alloy, made by putting other elements into a structure from the Materials Project or the Crystallography Open Database and relaxing it with the learned potential PET-OMat"}, "values": {"host_band_gap_eV": 2.63, "stable_charges": [1, 0], "transition_levels": [{"charges": "+1/0", "above_valence_band_eV": 2.61, "below_conduction_band_eV": 0.03, "kind": "shallow donor"}], "formation_energy_with_fermi_level_at_valence_band_top_eV": {"+1": -1.83, "0": 0.77}, "formation_energy_with_fermi_level_in_mid_gap_eV": -0.52, "growth_for_these_energies": {"favours_the_defect": "most", "chemical_potentials_from_elements_at_0_K_eV": {"Al": -0.07, "Mg": -1.24}, "in_equilibrium_with": ["the phases into which the crystal would decompose, in its place", "elemental Zn", "solid ZnSe from the Materials Project", "solid ZnAl₂Se₄ from the Materials Project"]}}, "ground_state": {"method": "r²SCAN", "program": "our DFT code", "energy_above_hull_meV_per_atom": 14, "magnetic_order": "none"}, "notes_on_the_results": {"notes": ["Aligned by the mean electrostatic potential, HSE06's valence-band top lies 0.34 eV below r²SCAN's, and its conduction-band bottom 0.17 eV above r²SCAN's, whose gap is 2.12 eV with the supercell's settings. Unless it is said below, a deep level stays put while those edges move, so its depth changes by that edge's shift.", "With r²SCAN, VASP also relaxed the states that are stable or nearly so in a larger supercell, of 96 atoms whose images lie 14.1 Å apart, and corrected them likewise. That changed their energies by 0.00 eV at +1. The results include those changes, while the structures and any other state's energy are the first cell's. Counting from the valence-band top, the first cell alone gave (+1/0) shallow, about 0.028 eV from the conduction-band bottom by a hydrogen-like model.", "The level (+1/0) is shallow: no deeper state of its electron was found by a search that began in PBEsol, and a hydrogen-like model with a calculated band mass of 0.16 free-electron masses binds it by roughly 0.028 eV.", "At a charge of +1, it has 4 Se at 2.42 Å, where Mg had 4 Se at 2.55 Å.", "These energies put the crystal 14 meV per atom above its competing phases of other formulas, which is within the functional's error, so it is taken as level with them, which narrows the chemical potentials' range or fixes them.", "With the Fermi level at the valence-band top, the formation energy is 4.37 eV at a charge of −1. By these runs that charge is never stable, and in a larger cell the defect may not keep it.", "With the Fermi level less than 1.83 eV above the valence-band top its energy is below zero, so it would form until it had pushed the Fermi level back.", "Only the nearest neighbours are listed, so longer bonds may be left out. HSE06 often makes so wide a gap too narrow, by a few tenths of an eV or, in the widest, by over 2 eV, so levels may lie further from one edge or both than is given, and one just inside the true gap may be missed. The edges' error also passes into the formation energies of charged states, and of those with a shallow or localised carrier.", "Another form of this crystal is 2 meV per atom lower, so this one may be unstable to a distortion that this supercell can't hold."]}, "run_times": {"this_property": ["Our DFT code, r²SCAN single point (8 atoms, 54 k-points): 3 s on 4 vCPUs (AMD EPYC 9R45).", "Our DFT code, HSE06 single point (8 atoms, 54 k-points): 18 s on 16 vCPUs (AMD EPYC).", "Our DFT code, r²SCAN single point with band energies (8 atoms, 5×5×5 k-mesh, bands at 4 k-points): 8 s on 4 vCPUs (AMD EPYC).", "Our DFT code, r²SCAN DFPT Γ-point phonons, permittivity and Born charges with their ground state (8 atoms, 5×5×5 k-mesh, further k-points of its own for the field's response): 76 s on 4 vCPUs (Intel Xeon 6975P-C).", "pydefect, finite-size charge corrections, 10 runs: 2 to 3 s each on 4 vCPUs, summing to 22 s.", "Its runs, timed or not, include those on the perfect crystal, and any on an element, but not those behind its hull of competing phases."]}}